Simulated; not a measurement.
{"molecule": "i-C3F7CN", "what": "The cross section and rate for the ionisation of heptafluoroisobutyronitrile by electrons, with its polarisability, in the gas", "formula": "C4F7N", "smiles": "FC(F)(F)C(F)(C#N)C(F)(F)F", "about": "Each species is calculated as one molecule in vacuum, in its lowest form found. Molecules are chosen to fill series, and some have never been made.", "series": ["The ions of the nitriles XCN, in the gas"], "method": {"structure": "The lowest form found of the neutral, a singlet, from starts that the learned potential OrbMol-v2 proposed. It was relaxed in ωB97X-D3(BJ), in PySCF.", "cross_section": "The binary-encounter-Bethe (BEB) model of Kim and Rudd (Phys. Rev. A 50, 3954), a formula with no fitted constant, on the binding and kinetic energies of Hartree–Fock orbitals from PySCF 2.15.1. Those are in def2-TZVP. The level with the largest share (86%) of the orbital that ωB97X-D3(BJ)'s ion lacks is moved to ωB97M-V's vertical ionisation energy, as is any that lies above that, and the others keep Hartree–Fock's energies, which are often too deep. The rates depend strongly on those levels, so they're rougher than the peak. It's the total over all the ions that a collision gives, but leaves out excitation followed by autoionisation. Orbitals of like energies are listed together.", "on_G₀W₀'s_levels": "The same sum, on ωB97X-D3(BJ)'s orbitals in that basis, with their binding energies from PySCF's G₀W₀ (density-fitted, by analytic continuation), and with no level moved. Each estimates a band of the photoelectron spectrum, without spin–orbit coupling, though beyond about 20 eV a real band often breaks up into satellites. Levels that DFT puts deeper than 40 eV only keep DFT's energies, and are marked so. A level's make-up is Löwdin's, in the free atoms' orbitals.", "dipole_and_polarisability": "ωB97M-V without its VV10 term, in PySCF, with all electrons in x2c-TZVPPall and diffuse functions. The polarisability is the electronic part alone, from the dipole in small static fields."}, "checks_against_measurements": ["On 13 measured peak cross sections of main-group molecules (etchants, CO2 and halides of Si, Ga, Ge and Sn), BEB on Hartree–Fock's levels is off by a mean of 1.54 Å² (20.6%), and it misses the limits that were set beforehand (20% in values, 50% in their differences, and 85% of those with the right sign). Its mean signed error is -9.8%, and its largest is 3.71 Å². Its differences between related molecules are 38% off, and 10 of the 11 that are clearly not zero have the right sign. On those 13, BEB on G₀W₀'s levels is off by 22.7%, and misses the limits too. On 7 more (alcohols, oxides of nitrogen and C2H2), which are too few to judge, the two are off by 12.5% and 20.6%, or 16.1% and 19.5% with a rough value for SiMe4.", "The rates, and the cross sections away from the peak, aren't checked.", "On 240 measured photoelectron bands up to 20 eV, of 50 small closed-shell molecules with no metal (matched in order), G₀W₀ is off by a mean of 0.24 eV (1.6%) and at most 1.0 eV, which passes the limit of 3% that was set beforehand. On 58 measured first bands of closed shells, many with heavy atoms, G₀W₀ is off by a mean of 0.15 eV (1.3%) and at most 0.5 eV, which passes the limit of 3% that was set beforehand. Radicals' aren't checked.", "On 16 measured polarisabilities (of hydrides, halides, three metallocenes and OsO4), ωB97M-V is off by a mean of 0.31 Å³ (3.6%), which passes the limit of 6% that was set beforehand, as do its trends. Its mean signed error is -2.2%, and its largest is 0.93 Å³. Its differences between related molecules are 11% off, and 23 of the 23 that are clearly not zero have the right sign."], "vertical_ionisation_energy_eV": {"ωB97M-V": 13.27, "PBE0-D3(BJ)": 12.96, "r²SCAN-D4": 12.51, "B2GP-PLYP-D3(BJ)": 13.71}, "Hartree–Fock_orbitals_[binding_eV,kinetic_eV,electrons]": [[14.3, 43.2, 2, "moved to the ionisation energy"], [14.5, 39.9, 2], [16.5, 58.7, 2], [16.6, 72.6, 2], [17.8, 74.3, 2], [19.0, 94.6, 6], [19.4, 91.1, 6], [20.2, 86.4, 6], [20.7, 84.1, 6], [22.3, 74.7, 2], [23.5, 74.6, 6], [24.1, 74.3, 2], [24.6, 62.9, 4], [26.8, 74.9, 2], [28.2, 75.5, 2], [31.8, 57.4, 2], [34.9, 60.8, 2], [46.0, 103.9, 10], [48.5, 90.6, 4], [310.1, 435.9, 4], [314.9, 436.5, 4], [425.5, 602.2, 2], [718.0, 1013.4, 14]], "BEB_cross_section_Å²": {"15 eV": 0.122, "20 eV": 0.92, "30 eV": 4.32, "50 eV": 8.96, "70 eV": 11.1, "100 eV": 12.3, "200 eV": 11.6, "500 eV": 7.79, "1000 eV": 5.0}, "its_peak": {"eV": 121, "Å²": 12.4}, "BEB_rate_coefficient_for_Maxwellian_electrons_m³_per_s": {"kT = 2 eV": {"value": 2.3e-17, "with_the_methods'_highest_and_lowest_ionisation_energies": [2e-17, 3e-17]}, "kT = 3 eV": {"value": 3.8e-16, "with_the_methods'_highest_and_lowest_ionisation_energies": [3.5e-16, 4.3e-16]}, "kT = 5 eV": {"value": 4.6e-15, "with_the_methods'_highest_and_lowest_ionisation_energies": [4.5e-15, 4.9e-15]}, "kT = 10 eV": {"value": 4.2e-14, "with_the_methods'_highest_and_lowest_ionisation_energies": [4.2e-14, 4.4e-14]}}, "on_G₀W₀'s_levels": {"G₀W₀_levels_[binding_eV,kinetic_eV,electrons,make-up]": [[13.7, 55.0, 2, "38% C 2p, 36% N 2p"], [14.1, 44.2, 2, "48% N 2p, 41% C 2p"], [14.5, 60.7, 2, "53% N 2p, 20% N 2s"], [15.0, 71.1, 2, "55% F 2p, 27% C 2p"], [15.7, 79.2, 2, "61% F 2p"], [16.4, 96.4, 4, "99% F 2p"], [16.8, 94.0, 4, "98% F 2p"], [17.2, 90.6, 4, "98% F 2p"], [17.6, 86.7, 4, "94% F 2p"], [18.1, 84.6, 8, "97% F 2p"], [20.2, 76.9, 2, "71% F 2p, 20% C 2p"], [21.1, 74.2, 4, "70% F 2p, 22% C 2p"], [21.7, 77.0, 4, "72% F 2p"], [22.1, 62.3, 4, "50% F 2p, 38% C 2p"], [24.0, 76.7, 2, "50% F 2p"], [25.1, 77.2, 2, "43% F 2p, 20% F 2s"], [27.8, 59.4, 2, "37% C 2p, 31% C 2s"], [29.7, 61.8, 2, "39% N 2s, 32% C 2s"], [39.5, 103.9, 10, "80% F 2s"], [40.9, 88.8, 4, "66% F 2s, 22% C 2s", "DFT's"], [283.7, 435.3, 4, "99% C 1s", "DFT's"], [288.0, 435.9, 4, "100% C 1s", "DFT's"], [393.7, 601.4, 2, "99% N 1s", "DFT's"], [676.0, 1012.8, 14, "100% F 1s", "DFT's"]], "BEB_cross_section_Å²": {"15 eV": 0.116, "20 eV": 1.64, "30 eV": 5.96, "50 eV": 11.2, "70 eV": 13.6, "100 eV": 14.7, "200 eV": 13.6, "500 eV": 9.0, "1000 eV": 5.75}, "its_peak": {"eV": 114, "Å²": 14.8}, "BEB_rate_coefficient_for_Maxwellian_electrons_m³_per_s": {"kT = 2 eV": 3.3e-17, "kT = 3 eV": 5.6e-16, "kT = 5 eV": 6.7e-15, "kT = 10 eV": 5.7e-14}, "agreement": "Its first level, at 13.71 eV, is 3% above ωB97M-V's vertical ionisation energy. Its peak is 19% above that on Hartree–Fock's levels, and its rate at kT = 3 eV is 50% above theirs."}, "in_ωB97M-V": {"dipole_moment_D": 1.6, "mean_polarisability_Å³": 8.69}, "atoms_in_ωB97X-D3(BJ)_Å": "F 0.000 0.000 0.000; C -0.039 1.065 -0.794; F -1.300 1.261 -1.179; F 0.375 2.132 -0.114; C 0.843 0.840 -2.059; F 0.365 -0.270 -2.691; C 0.729 2.013 -2.946; N 0.643 2.928 -3.630; C 2.346 0.580 -1.743; F 2.993 0.365 -2.888; F 2.486 -0.491 -0.968; F 2.888 1.633 -1.134", "run_times": ["ωB97X-D3(BJ) relaxations of a neutral species, with its vibrations, and its single points in four functionals and with spin–orbit coupling, and its ions at that structure, its Hartree–Fock orbitals and its dipole in small fields, in PySCF (12 atoms): 1,477 s on 8 vCPUs (AMD EPYC).", "ωB97X-D3(BJ) single points of a neutral and its cation, with the neutral's Hartree–Fock orbitals and G0W0 levels, in PySCF (12 atoms): 243 s on 8 vCPUs (AMD EPYC)."]}